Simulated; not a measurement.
{"formula": "Ti3Co4Zn", "space_group": "R-3m", "property": "magnetic ground state among collinear orders", "method": {"name": "r²SCAN", "program": "dft", "known_error": "On metals of V to Ni other than oxides and halides in our tests, it told rightly whether a magnet has a net moment or is an antiferromagnet in 82 of 96, made strong magnets' net moments 14% too large on average, and gave moments to 13 of 22 that have no magnetic order. Its competing phases and elements may have used any of our builds. Put on one zero, their energies agreed within 0.13 meV per atom in nine of ten, but about one magnetic run in fifty ended in another state."}, "notes": ["The moments are spins alone, and a site's is that within a sphere whose radius is about 0.4 of its atom's shortest bond.", "A label such as Ti1 counts that element's sites, in the structure's order.", "The polarisation is averaged over about 0.1 eV.", "Moments that are too large can reverse the polarisation's sign, as they do in iron.", "In our tests r²SCAN made most magnetic metals' net moments too large, a few by over half. A weak moment can be several times too large, and even a large one may not be real."], "caution": "Some of these results are doubtful; see the notes after them.", "structure": {"cell": {"a": 4.15, "c": 20.408}, "sites": [["Ti", "3a", 0, 0, 0], ["Ti", "6c", 0, 0, 0.2446], ["Co", "6c", 0, 0, 0.1215], ["Co", "6c", 0, 0, 0.3725], ["Zn", "3b", 0, 0, 0.5]], "relaxed_in": "r²SCAN", "starting_structure": "a calculated one from the Alexandria database"}, "values": {"magnetic_order": "ferromagnetic", "kind_of_order_is_decided_in_this_method": true, "net_moment_μB_per_formula_unit": 2.01, "magnetisation_T": 0.23, "site_moments_μB": {"Ti1": -0.38, "Ti2": -0.39, "Co1": 0.98, "Co2": 1.16, "Zn": -0.05}, "spin_polarisation_at_fermi_level_percent": 96, "list_of_orders": [{"order": "parallel spins", "energy_meV_per_magnetic_atom": 0}, {"order": "spins opposed in 1/3 of the Co2–Co2 pairs at 2.88 Å and 1/3 of the Co1–Co1 pairs at 3.02 Å", "energy_meV_per_magnetic_atom": 30}, {"order": "spins opposed in 2/3 of the Co2–Co2 pairs at 2.88 Å and 1/3 of the Co1–Co1 pairs at 3.02 Å", "energy_meV_per_magnetic_atom": 58}, {"order": "spins opposed in all of the Co2–Co2 pairs at 2.88 Å and none of the Co1–Co1 pairs at 3.02 Å", "energy_meV_per_magnetic_atom": 58}]}, "ground_state": {"method": "r²SCAN", "program": "dft", "energy_above_hull_meV_per_atom": 0}, "notes_on_the_results": {"notes": ["By their coarse meshes of k-points, the list's energies can be several meV off.", "The opposed moments on Ti are too small to count in the order's name, and over 0.5 μB they would make it ferrimagnetic.", "This is the lowest state found from 18 collinear starts. The list's distances and energies, per Co, are from rougher runs with fewer k-points, on the structure relaxed from parallel spins. With the two compared states relaxed and with the full k-points, the best other state lies 17.8 meV per Co higher. The list leaves out further states, from +59 up.", "The best other state, which lay at +30 meV per Co in the rougher runs, has relaxed into a structure that differs from the ground state's by a strain of up to 2.3%. A start with parallel spins that is relaxed from there reaches no clearly lower form.", "The minority spin has a gap of 0.55 eV, with the Fermi level within 0.05 eV of its lower edge."]}}